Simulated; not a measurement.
{"formula": "IrPd3Ga4", "space_group": "R3", "property": "Mössbauer parameters", "of": {"nucleus": "193Ir"}, "method": {"name": "r²SCAN", "program": "dft", "known_error": "These runs use's own PAW data, which differ from the ground state's."}, "notes": ["Spin–orbit coupling is left out, which can move the gradients at and beside Ir. In our tests it moved some heavy elements' by next to nothing, and Bi's in Bi₂Se₃ by over half."], "values": {"sites": {"Ir": {"isomer_shift_mm_per_s": -0.91, "quadrupole_splitting_mm_per_s": 0.23, "Vzz_1e21_V_per_m2": 1.48, "asymmetry": 0, "Vzz_axis": "along c (towards a neighbouring Ga)"}}}, "structure": {"cell": {"a": 6.981, "c": 8.32}, "sites": [["Ir", "3a", 0, 0, 0], ["Pd", "9b", 0.0238, 0.7678, 0.4738], ["Ga", "3a", 0, 0, 0.7007], ["Ga", "9b", 0.1058, 0.3901, 0.8995]], "relaxed_in": "r²SCAN", "starting_structure": "a guess, made by putting other elements into another crystal's structure, and relaxing or resizing it with learned potentials"}, "ground_state": {"method": "r²SCAN", "program": "dft", "energy_above_hull_meV_per_atom": 4, "magnetic_order": "none"}, "notes_on_the_results": {"notes": ["The parameters are for atoms at rest. Velocities are for the γ ray of 73 keV. The splitting has the sign of eQVzz, for the ground level's tabulated quadrupole moment Q of +751 mb (Stone, IAEA, INDC(NDS)-0833, 2021).", "By Löwdin's projections in the DFT code, Ir's d orbitals hold 8.14 electrons, and dxy + dx²−y² − (dxz + dyz)/2 − dz² is +0.07, with z along the axis of Vzz. These counts move charge from anions to cations, so they compare only between sites with like neighbours, and to about 0.03 electron. A positive imbalance makes Vzz more positive, but uneven p orbitals, which aren't counted, often outweigh it.", "The isomer shift is against Ir metal, from the density at the nucleus by a straight line that is fitted to the measured shifts of 7 sites. So few sites make the known error itself unsure, and five of them are complex ions, which we calculated in salts of our own choice."]}, "run_times": {"this_property": ["r²SCAN single point with electric field gradients (8 atoms, 3,456 k-points): 56 s on 16 vCPUs (Intel Xeon).", "r²SCAN single point with electric field gradients on a coarser k-mesh as a check (8 atoms, 2,000 k-points): 1.9 min on 4 vCPUs (Intel Xeon).", "r²SCAN single point (8 atoms, 864 k-points): 60 s on 4 vCPUs (AMD EPYC).", "Together these used 26 vCPU-minutes."]}}